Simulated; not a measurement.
{"formula": "EuZrS3", "space_group": "Pnma", "property": "effective masses", "method": {"name": "r²SCAN without spin–orbit coupling or phonons, as the bare bands' conductivity masses, averaged over each edge's carriers at 300 K", "program": "The DFT code and BoltzTraP2 26.3.1", "known_error": "Our tests don't cover masses that fail their checks, or that are from a gap under 0.1 eV."}, "notes": ["Carrier masses, by BoltzTraP2 on the DFT code's bands in r²SCAN without spin–orbit coupling, whose gap is 0.06 eV. They are averaged over the carriers in all of a band edge's valleys at 300 K, with one relaxation time. Below, k is in the reciprocal axes of the conventional cell. The figures in these notes are only a guide, and aren't given as values.", "Values are capped at 50 mₑ. A heavier mass is only rough, and the interpolation's noise can make it far too light.", "r²SCAN puts europium's filled 4f states too high, so the holes here may be theirs where a real crystal's aren't.", "The remaining notes are on the crystal's structure and ground state.", "r²SCAN can make the volume of a compound of divalent Eu 5% too small.", "r²SCAN puts europium's filled 4f states too high, so the real gap may be much wider than r²SCAN's.", "r²SCAN can choose the wrong magnetic order, or give one to a crystal that really has none."], "caution": "Some of these results are doubtful; see the notes after them.", "structure": {"cell": {"a": 7.153, "b": 9.689, "c": 6.621}, "sites": [["Eu", "4c", 0.0924, 0.25, 0.4674], ["Zr", "4a", 0, 0, 0], ["S", "4c", 0.4733, 0.25, 0.6141], ["S", "8d", 0.192, 0.5571, 0.6837]], "relaxed_in": "r²SCAN", "starting_structure": "a calculated one from the Materials Project"}, "values": {"electron_mass_mₑ": null, "hole_mass_mₑ": null}, "ground_state": {"method": "r²SCAN", "program": "dft", "energy_above_hull_meV_per_atom": 0, "magnetic_order": "antiferromagnetic", "kind_of_order_is_decided_in_this_method": false}, "notes_on_the_results": {"notes": ["Electrons, whose edge lies at Γ: 0.56 mₑ along b, 0.66 along a and 0.85 along c, with a harmonic mean of 0.67. Their density-of-states mass, with all bands and valleys, is 0.70 mₑ. At the edge's own wavevector, the next band of its spin lies 0.10 eV higher. Among the states within 0.1 eV of the edge, that vertical distance falls to zero.", "Holes, whose edge lies at the zone-boundary point k = (0, 0.5, 0): 33.8 mₑ along a, 110 along c and 200 along b, with a harmonic mean of 69. Their band comes within 0.02 eV of that edge at Γ, where the gap counts as direct. Their density-of-states mass, with all bands and valleys, is 28.0 mₑ. At the edge's own wavevector, the next band of its spin lies 0.07 eV lower. Among the states within 0.1 eV of the edge, that vertical distance falls to zero.", "With a gap under 0.1 eV the masses are unsure, since a slight error in the levels could close it, or change a light mass greatly.", "The remaining notes are on the crystal's structure and ground state.", "The magnetic order is undecided, since the lowest states are too close to rank with confidence."]}, "run_times": {"this_property": ["r²SCAN single point with band energies, 6 runs (20 atoms, 200 k-points, spin-polarised): from 83 s (bands at 30 k-points) to 3.2 min (bands at 320 k-points) on 16 vCPUs (AMD EPYC), summing to 14 min.", "BoltzTraP2, band interpolation and Boltzmann transport (20 atoms, 36 bands, 538 irreducible k-points): 23 s on 4 vCPUs (AMD EPYC).", "Together these used 3.9 vCPU-hours."]}}